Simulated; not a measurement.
{"formula": "Ca4AsNSe", "space_group": "I4mm", "property": "surface energy and band edges", "of": {"face": "(1 0 3)", "terminations": ["half a plane of Ca, with Se at 1.43 Å beneath it as cut", "half a plane of Ca, with As at 1.40 Å beneath it as cut"]}, "method": {"name": "r²SCAN on a slab, with HSE06 for the band edges that are marked so", "program": "dft", "known_error": "We haven't tested such a face's values against measurement."}, "notes": ["The cut leaves half of one plane on each side, and a face that ends in a whole plane can have very different values.", "The slab's two sides differ, so its energy and stress are their means, and any pair of numbers is in the order of the terminations.", "The slab is bare and stoichiometric. A learned potential (PET-OMat) chose its cut and starting positions, from which r²SCAN relaxed it, with its middle held. A reconstruction may have been missed.", "The remaining notes are on the crystal's structure and ground state.", "The gap in r²SCAN is typically 20 to 30% too narrow, by our tests."], "caution": "Some of these results are doubtful; see the notes after them.", "values": {"mean_surface_energy_J_per_m2": 0.92, "ionisation_energy_eV": null, "electron_affinity_eV": null, "mean_tensile_surface_stress_averaged_over_directions_N_per_m": -0.1, "outer_atoms_move_out_from_slab_middle_A": [{"Ca": {"least": -0.78, "greatest": -0.46}}, {"Ca": {"least": -0.43, "greatest": -0.23}}]}, "structure": {"cell": {"a": 4.637, "c": 15.121}, "sites": [["Ca", "2a", 0, 0, 0], ["Ca", "2a", 0, 0, 0.3279], ["Ca", "4b", 0, 0.5, 0.1597], ["As", "2a", 0, 0, 0.5237], ["N", "2a", 0, 0, 0.1725], ["Se", "2a", 0, 0, 0.8047]], "relaxed_in": "r²SCAN", "starting_structure": "a calculated one from the Alexandria database", "slab": {"atoms": 84, "thickness_A": 20.5, "surface_cell": {"a": 9.27, "b": 10.53, "gamma": 102.7}}}, "ground_state": {"method": "r²SCAN", "program": "dft", "energy_above_hull_meV_per_atom": 34, "magnetic_order": "none"}, "notes_on_the_results": {"notes": ["Those differ slightly, which adds to the error of any difference between the runs, and can by itself fail a check.", "Once relaxed, the slab seems to have an electric field inside, which tilts its levels from one face to the other. So its levels are unreliable, and aren't given as values.", "The slab has a gap of at most 0.2 eV, because its faces have states of their own or charge passes between them. Moments or a larger reconstruction could widen the gap and lower the energy.", "The cut breaks 12.6 Ca–Se (2.95 to 3.30 Å), 7.3 Ca–As (2.96 to 3.30 Å) and 3.1 Ca–N (2.33 to 2.35 Å) bonds per nm², for the two new faces together.", "Another cut of this face gives 0.92 J/m², as the mean of its two sides."]}, "run_times": {"this_property": ["The learned potential PET-OMat, first guess at the structure, which DFT may not use (7 atoms): 7 s on 4 vCPUs (Intel Xeon).", "The learned potential PET-OMat, screening and relaxations of candidate slabs, 5 runs (at most 128 atoms): from 24 s (1 face) to 2.7 min (14 faces) on 16 vCPUs, summing to 5.5 min.", "r²SCAN single point (21 atoms, 25 k-points, cell with vacuum): 48 s on 4 vCPUs (Intel Xeon).", "r²SCAN single point (21 atoms, 144 k-points, cell with vacuum): 40 s on 16 vCPUs (AMD EPYC).", "r²SCAN single point, 11 runs: from 8 s (7 atoms, 96 k-points) to 1.7 min (7 atoms, 1,260 k-points) on 4 vCPUs (Intel Xeon), summing to 6.0 min.", "r²SCAN single point, 20 runs: from 15 s (28 atoms, 12 k-points, cell with vacuum) to 7.6 min (84 atoms, 36 k-points, cell with vacuum) on 16 vCPUs, summing to 50 min.", "r²SCAN relaxation in a fixed cell, 10 runs (cell with vacuum): from 29 s (42 atoms, 6 k-points, 5 steps) to 5.8 min (84 atoms, 16 k-points, 5 steps) on 16 vCPUs, summing to 22 min.", "r²SCAN single point with band energies, 4 runs (cell with vacuum): from 52 s (42 atoms, 12 k-points, bands at 20 k-points) to 9.3 min (84 atoms, 36 k-points, bands at 14 k-points) on 16 vCPUs (AMD EPYC), summing to 20 min.", "r²SCAN single point with band energies, 2 runs (7 atoms, bands at 1 k-point): 6 s (75 k-points) and 7 s (147 k-points) on 4 vCPUs (Intel Xeon).", "HSE06 single point with band energies (7 atoms, 147 k-points, bands at 1 k-point): 36 s on 16 vCPUs (AMD EPYC).", "HSE06 single point, 4 runs (cell with vacuum): from 34 s (28 atoms, 4 k-points) to 5.3 min (56 atoms, 6 k-points) on 16 vCPUs (AMD EPYC), summing to 12 min.", "Together these used 30 vCPU-hours.", "These runs were for 7 cuts of its faces together."]}}